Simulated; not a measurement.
{"formula": "Nb3Sn", "space_group": "Pm-3n", "property": "the elastic constants, and the bulk, shear and Young's moduli, in HSE06", "method": {"name": "small strains in HSE06, starting from the crystal as relaxed in HSE06", "program": "dft", "run_in": "HSE06", "in_general": "The crystal is relaxed in HSE06, with D3 dispersion if its ground state is in HSE06+D3 or has layers, chains or molecules, and strained slightly along each independent direction, in its magnetic order. Each cell's atoms are relaxed on a coarse k-mesh, and r²SCAN's change of stress on a fine one corrects for that, except in magnetic, correlated or nearly gapless insulators. The moduli are Hill's means at 0 K. The DFT code relaxes the crystal and each strained cell's atoms, and gives the stresses. Our own scripts combine them and fit the constants."}, "caution": "Some of these results are doubtful; see the notes after them.", "values": {"bulk_modulus_in_HSE06_in_GPa": null, "shear_modulus_in_HSE06_in_GPa": null, "Young's_modulus_in_HSE06_in_GPa": null}, "structure": {"cell": {"a": 5.282}, "sites": [["Nb", "6c", 0.25, 0, 0.5], ["Sn", "2a", 0, 0, 0]], "relaxed_in": "HSE06", "starting_structure": "a measured one from the Crystallography Open Database"}, "notes_on_the_results": {"notes": ["There are no reliable elastic constants in HSE06. A strained cell lies 3.1 meV per atom lower than it would if its stress were linear in the strain, so the stresses give no reliable elastic constants. That can happen where a strain lets an open shell's orbitals or spins settle into another state, or where the crystal is near an instability.", "A linear fit to the stresses all the same gives, in GPa, C₁₁ = 224, C₁₂ = 155, C₄₄ = 34.5 (atoms relaxed under strains of about 2%). Hill's mean of those gives a bulk modulus of 178 GPa and a shear modulus of 34.7 GPa. These numbers may be far off, and don't count as results."]}, "run_times": {"this_calculation": ["r²SCAN relaxation in a fixed cell for the elastic constants, 5 runs (8 atoms, 13×13×13 k-mesh, spin-polarised): from 18 s (1 step) to 7.0 min (6 steps) on 16 vCPUs, summing to 23 min.", "HSE06 relaxation in a fixed cell for the elastic constants, 6 runs (8 atoms, 54 k-points, spin-polarised): from 43 s (1 step) to 4.9 min (6 steps) on 16 vCPUs, summing to 15 min.", "r²SCAN single point for the elastic constants, 6 runs (8 atoms): from 5 s (54 k-points) to 12 s (54 k-points, spin-polarised) on 4 vCPUs (Intel Xeon), summing to 48 s.", "r²SCAN single point for the elastic constants, 3 runs (8 atoms, 13×13×13 k-mesh): from 9 s to 13 s on 16 vCPUs (AMD EPYC), summing to 35 s.", "HSE06 single point for the elastic constants, 2 runs (8 atoms, 5×5×5 k-mesh): 36 to 68 s each on 16 vCPUs.", "Together these used 11 vCPU-hours."]}}